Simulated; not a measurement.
{"material": "amorphous SiO₂/largely crystalline HfO₂ with an oxide layer of 50% Tm and 50% Y", "family": "dipole layers between amorphous silica and largely crystalline hafnia", "design": {"dopant": "Y", "codopant": "Tm", "share": 50}, "added_cations_1e14_per_cm2": {"Tm": 3.63, "Y": 3.63}, "method": "Learned potentials made this structure. NEP89 quenched the two films, and PET-MAD relaxed them, and then, with every mass set to 25 u, melted the middle of the stack at 5000 K, held it at 3200 K for 4.5 ps, cooled it to 1400 K in 9 ps and then to 100 K, and relaxed it. r²SCAN in our DFT code at 500 eV (PAW, Γ point, dipole correction) then relaxed it for up to 12 steps, towards 0.12 eV/Å. Atoms tagged 0 stayed where the potentials put them, and those tagged 2 moved as one body. The undoped stacks' and crystalline oxides' values were calculated beforehand in our DFT code, with the same PAW files. A threshold shift is the vacuum step of a blank, which is the same stack with a layer of HfO₂, less this stack's. The learned potential is poor for open 4f shells, so it melted Lu in place of Tm, and only the DFT relaxation tells the two apart. There Tm is trivalent, with its 4f electrons held in the core, so their levels are left out of the gap.", "check_against_measurements": "This method missed its check: for six elements, differences between mean shifts were 0.32 V off, where 0.25 was allowed and predicting no change gives 0.44. That supports a large change's direction, and not its size. The other quantities are unchecked. No measured shift was compared for Tm. Measured with Y alone, in other stacks: −0.14 V for 0.1 nm of its oxide, and −0.22 V for 0.7 nm (Zheng et al., IEEE Transactions on Electron Devices, 2022).", "limits": "There is no silicon channel, gate metal or fixed charge, and the layer was put at the interface by hand. The potentials have no explicit long-range electrostatics. PET-MAD's energies favour large dipoles more than r²SCAN's do, so it probably exaggerates differences between layers. The slab's free faces can set its gap. The melt's height is fixed by an assumed volume for each oxide, which the added thickness mostly repeats.", "note": "This is one small glass. Its step scatters from glass to glass by 0.6 to 1.2 V, depending on the layer, so only the mean of many is a prediction. A state's shares are as our DFT code divides it among the atoms, and another division would give other shares.", "caution": "Some of these results are doubtful; see the notes after them.", "zero_of_the_shifts": "The blank only adds HfO₂ to HfO₂, which should shift nothing, yet its vacuum step lies 0.26 ± 0.05 V from that of the stack with no layer, for an unknown cause. So the zero of these shifts is unsure by about that much, and those from the blank were mostly more negative than the measured ones.", "threshold_shift_of_all_cells_V": {"mean": -0.305, "standard_error": 0.077, "cells": 127, "mean_from_the_stack_with_no_layer": -0.043}, "r2SCAN": {"vacuum_step_hafnia_less_silica_eV": -0.607, "slab_gap_eV": 4.284, "highest_filled_state_shares": {"O": 0.95, "Si": 0.01, "Hf": 0.02, "Y": 0.01, "Tm": 0.02}, "lowest_empty_state_shares": {"O": 0.39, "Si": 0.0, "Hf": 0.6, "Y": 0.0, "Tm": 0.0}, "threshold_shift_V": -0.369, "largest_force_left_eV_per_angstrom": 0.079, "dopants": {"Tm": {"effective_coordination_number": 6.19, "oxygen_bond_angstrom": 2.264, "share_of_its_oxygens_on_Si": 0.25, "share_of_its_oxygens_on_Hf": 0.83}, "Y": {"effective_coordination_number": 4.75, "oxygen_bond_angstrom": 2.213, "share_of_its_oxygens_on_Si": 0.28, "share_of_its_oxygens_on_Hf": 0.61}}, "Si_O_Si_bridges": 43, "oxygens_on_one_Si": 10, "O_O_bonds": 0}, "structure_from_the_learned_potentials": {"cell_angstrom": [10.5, 10.5, 29.0], "elements": "O O O O O O Si O Si Si Si O O O O O Si Si Si O O O O O O Si Si Si O O O Si O O O O Si O O O O Si O O O O Si Si O O Si Si O O Si O O O O O Si Si Si Si O O O Si O O O Si O O Hf O O Hf O Hf O O O Hf O Hf O O O O Hf O Hf Hf Hf Hf O O O O O O Hf O O O Hf O Hf O O O O Hf O O Hf Hf O O O Hf O O Hf O Hf O O O Hf Hf O O O Hf Hf O O O O Hf O O Y O Tm Y O Y O O O O Tm Tm O O O Tm O O O Y", "tags": "10111001101101000101001001100010000101111001000010001111001111100101010121112212222122111221211121121122211112112222121221122112211122122111222111111111111111111111", "positions_angstrom": [[7.788, 2.471, 9.888], [5.072, 6.774, 6.398], [5.101, 6.6, 10.03], [7.692, 4.403, 11.485], [0.603, 8.434, 11.984], [7.881, 7.636, 6.061], [1.552, 8.604, 6.404], [6.559, 8.501, 10.867], [4.468, 5.185, 9.558], [4.148, 9.952, 6.236], [7.352, 9.88, 10.998], [3.361, 4.586, 10.556], [2.979, 3.093, 6.305], [1.336, 3.526, 11.98], [3.766, 5.393, 8.128], [9.77, 1.144, 8.493], [4.413, 2.364, 6.537], [3.411, 0.837, 14.366], [8.202, 1.289, 8.897], [5.8, 4.221, 9.468], [1.189, 4.68, 7.887], [5.832, 3.13, 6.229], [0.404, 0.621, 12.416], [2.469, 7.542, 7.268], [9.342, 5.638, 5.34], [0.677, 6.896, 11.465], [4.935, 1.225, 11.572], [9.357, 4.074, 5.787], [6.7, 7.83, 8.253], [0.802, 9.751, 7.267], [0.924, 6.7, 9.855], [0.252, 5.694, 8.748], [4.373, 0.968, 5.689], [9.897, 6.681, 7.748], [2.63, 5.498, 5.805], [7.836, 6.465, 10.026], [3.447, 0.871, 8.69], [9.203, 2.75, 14.125], [0.502, 9.988, 9.948], [5.658, 2.749, 11.565], [9.744, 6.172, 11.872], [7.42, 2.819, 6.509], [1.883, 1.278, 8.507], [1.39, 6.558, 14.906], [0.444, 3.66, 5.699], [4.423, 2.023, 8.125], [1.805, 4.212, 6.43], [0.62, 0.262, 8.506], [6.262, 0.314, 11.76], [3.784, 10.035, 7.829], [9.432, 7.019, 6.208], [6.34, 7.835, 6.675], [4.135, 1.383, 12.972], [9.746, 4.775, 9.669], [6.519, 7.336, 9.772], [1.933, 6.156, 12.17], [8.34, 2.939, 5.101], [7.462, 1.465, 7.442], [5.736, 5.997, 13.892], [3.988, 0.829, 10.292], [2.523, 4.618, 11.966], [8.777, 5.431, 10.792], [0.583, 5.259, 15.475], [3.541, 6.37, 6.853], [8.438, 3.956, 7.185], [7.606, 10.431, 9.499], [2.795, 9.296, 5.531], [6.726, 3.467, 10.55], [5.598, 9.187, 6.111], [8.826, 9.752, 11.643], [0.24, 7.899, 5.664], [10.467, 9.883, 11.498], [7.806, 3.007, 21.881], [6.687, 2.902, 17.604], [10.37, 5.028, 18.584], [4.098, 6.126, 18.218], [7.805, 10.008, 21.882], [3.967, 1.253, 22.378], [4.147, 3.115, 18.03], [1.302, 6.502, 23.473], [7.849, 1.255, 23.838], [10.334, 6.504, 22.08], [10.333, 3.004, 22.082], [2.901, 3.064, 19.654], [2.596, 4.753, 23.85], [1.302, 3.002, 23.474], [1.463, 4.578, 19.708], [8.771, 9.92, 18.252], [8.937, 1.249, 20.191], [7.849, 4.755, 23.837], [6.556, 3.002, 23.468], [1.109, 6.957, 18.828], [9.219, 4.753, 22.366], [2.822, 6.29, 19.701], [7.661, 6.552, 19.756], [2.902, 10.034, 19.644], [0.156, 1.253, 23.894], [9.476, 5.304, 15.567], [6.315, 6.556, 16.871], [5.41, 1.252, 23.899], [1.012, 9.904, 19.099], [1.167, 4.852, 16.976], [1.302, 10.002, 23.474], [0.155, 4.754, 23.896], [2.556, 6.506, 21.892], [6.562, 4.981, 19.233], [5.546, 4.712, 17.4], [3.918, 4.69, 20.345], [8.405, 2.862, 15.99], [10.332, 10.002, 22.083], [8.058, 8.584, 14.968], [9.614, 1.161, 16.348], [5.08, 10.003, 22.086], [6.556, 6.502, 23.467], [2.596, 1.256, 23.851], [5.409, 8.252, 23.899], [5.575, 1.121, 17.318], [9.219, 1.253, 22.366], [7.121, 1.251, 15.754], [2.554, 3.007, 21.891], [7.807, 6.507, 21.881], [7.49, 9.986, 19.796], [3.998, 10.215, 18.019], [2.597, 8.255, 23.848], [3.968, 8.252, 22.377], [4.265, 1.499, 15.628], [8.263, 10.037, 16.201], [5.409, 4.752, 23.899], [7.848, 8.254, 23.836], [1.989, 1.622, 14.643], [10.226, 8.363, 18.52], [0.508, 2.405, 13.436], [0.155, 8.252, 23.896], [5.08, 3.003, 22.086], [6.488, 8.207, 19.504], [6.556, 10.002, 23.468], [9.22, 8.253, 22.366], [9.05, 4.841, 20.226], [4.18, 4.5, 15.756], [9.029, 8.291, 20.269], [5.08, 6.502, 22.085], [3.967, 4.752, 22.378], [2.554, 10.009, 21.892], [9.31, 3.335, 17.976], [7.569, 6.484, 15.119], [10.403, 8.882, 16.611], [2.58, 3.081, 16.343], [1.713, 8.652, 15.438], [3.587, 7.822, 16.047], [10.289, 1.237, 18.398], [3.562, 4.473, 13.174], [6.428, 9.775, 17.135], [9.044, 6.615, 18.247], [3.595, 8.209, 20.129], [3.728, 6.248, 14.632], [7.604, 3.028, 19.607], [6.353, 1.026, 19.309], [3.099, 9.801, 14.257], [6.926, 4.229, 15.524], [5.007, 8.119, 17.64], [1.702, 2.225, 18.226], [3.607, 1.278, 20.3], [1.157, 3.944, 14.713], [5.54, 3.858, 13.9]]}, "structure_after_r2SCAN": {"cell_angstrom": [10.5, 10.5, 29.0], "elements": "O O O O O O Si O Si Si Si O O O O O Si Si Si O O O O O O Si Si Si O O O Si O O O O Si O O O O Si O O O O Si Si O O Si Si O O Si O O O O O Si Si Si Si O O O Si O O O Si O O Hf O O Hf O Hf O O O Hf O Hf O O O O Hf O Hf Hf Hf Hf O O O O O O Hf O O O Hf O Hf O O O O Hf O O Hf Hf O O O Hf O O Hf O Hf O O O Hf Hf O O O Hf Hf O O O O Hf O O Y O Tm Y O Y O O O O Tm Tm O O O Tm O O O Y", "tags": "10111001101101000101001001100010000101111001000010001111001111100101010121112212222122111221211121121122211112112222121221122112211122122111222111111111111111111111", "positions_angstrom": [[7.847, 2.49, 9.863], [5.072, 6.774, 6.398], [5.138, 6.579, 10.03], [7.674, 4.387, 11.451], [0.65, 8.322, 11.951], [7.881, 7.636, 6.061], [1.552, 8.604, 6.404], [6.606, 8.485, 10.867], [4.516, 5.17, 9.53], [4.148, 9.952, 6.236], [7.418, 9.854, 10.985], [3.449, 4.516, 10.51], [2.979, 3.093, 6.305], [1.612, 3.328, 11.962], [3.766, 5.393, 8.128], [9.77, 1.144, 8.493], [4.413, 2.364, 6.537], [3.66, 0.559, 14.276], [8.202, 1.289, 8.897], [5.863, 4.231, 9.366], [1.189, 4.68, 7.887], [5.832, 3.13, 6.229], [0.575, 0.456, 12.372], [2.469, 7.542, 7.268], [9.342, 5.638, 5.34], [0.708, 6.786, 11.45], [4.998, 1.175, 11.514], [9.357, 4.074, 5.787], [6.7, 7.83, 8.253], [0.802, 9.751, 7.267], [0.931, 6.686, 9.831], [0.252, 5.694, 8.748], [4.373, 0.968, 5.689], [9.897, 6.681, 7.748], [2.63, 5.498, 5.805], [7.873, 6.459, 10.0], [3.447, 0.871, 8.69], [9.498, 2.562, 14.024], [0.53, 9.919, 9.899], [5.68, 2.704, 11.438], [9.755, 6.101, 11.867], [7.42, 2.819, 6.509], [1.883, 1.278, 8.507], [1.915, 6.28, 14.839], [0.444, 3.66, 5.699], [4.423, 2.023, 8.125], [1.805, 4.212, 6.43], [0.62, 0.262, 8.506], [6.348, 0.309, 11.742], [3.784, 10.035, 7.829], [9.432, 7.019, 6.208], [6.34, 7.835, 6.675], [4.258, 1.345, 12.935], [9.75, 4.754, 9.649], [6.547, 7.324, 9.774], [1.927, 5.991, 12.104], [8.34, 2.939, 5.101], [7.462, 1.465, 7.442], [6.139, 5.787, 13.761], [4.025, 0.77, 10.265], [2.687, 4.534, 11.968], [8.78, 5.405, 10.778], [1.025, 5.02, 15.366], [3.541, 6.37, 6.853], [8.438, 3.956, 7.185], [7.618, 10.424, 9.483], [2.795, 9.296, 5.531], [6.743, 3.465, 10.47], [5.598, 9.187, 6.111], [8.9, 9.715, 11.596], [0.24, 7.899, 5.664], [10.544, 9.772, 11.458], [8.216, 2.669, 21.716], [7.03, 2.569, 17.443], [10.742, 4.709, 18.43], [4.41, 5.777, 18.027], [8.215, 9.67, 21.717], [4.377, 0.915, 22.213], [4.507, 2.812, 17.886], [1.712, 6.164, 23.308], [8.259, 0.917, 23.673], [10.744, 6.166, 21.914], [10.743, 2.666, 21.916], [3.279, 2.731, 19.514], [3.006, 4.415, 23.684], [1.712, 2.664, 23.309], [1.83, 4.237, 19.566], [9.145, 9.579, 18.076], [9.346, 0.91, 20.019], [8.259, 4.416, 23.671], [6.966, 2.664, 23.303], [1.436, 6.604, 18.71], [9.629, 4.415, 22.201], [3.171, 5.942, 19.54], [8.068, 6.231, 19.616], [3.249, 9.713, 19.512], [0.566, 0.915, 23.729], [9.94, 5.193, 15.405], [6.485, 6.272, 16.582], [5.82, 0.914, 23.734], [1.382, 9.562, 18.915], [1.569, 4.554, 16.864], [1.712, 9.664, 23.309], [0.565, 4.416, 23.73], [2.966, 6.168, 21.727], [6.965, 4.69, 19.029], [5.903, 4.387, 17.246], [4.302, 4.36, 20.18], [8.671, 2.503, 15.872], [10.742, 9.664, 21.918], [8.422, 8.283, 14.782], [9.931, 0.834, 16.163], [5.49, 9.664, 21.921], [6.966, 6.163, 23.302], [3.007, 0.918, 23.686], [5.819, 7.913, 23.734], [5.915, 0.77, 17.181], [9.629, 0.915, 22.201], [7.421, 0.906, 15.591], [2.964, 2.669, 21.726], [8.217, 6.168, 21.716], [7.9, 9.665, 19.642], [4.398, 9.932, 17.94], [3.007, 7.917, 23.683], [4.378, 7.914, 22.212], [4.542, 1.127, 15.547], [8.591, 9.708, 16.033], [5.819, 4.414, 23.734], [8.258, 7.916, 23.671], [2.216, 1.26, 14.645], [10.597, 8.027, 18.326], [0.801, 2.19, 13.406], [0.565, 7.913, 23.731], [5.49, 2.664, 21.921], [6.897, 7.876, 19.37], [6.966, 9.663, 23.303], [9.63, 7.914, 22.201], [9.437, 4.51, 20.065], [4.567, 4.159, 15.601], [9.441, 7.961, 20.101], [5.491, 6.164, 21.92], [4.377, 4.414, 22.213], [2.964, 9.671, 21.727], [9.652, 3.011, 17.803], [7.964, 6.193, 14.974], [10.759, 8.582, 16.427], [2.93, 2.766, 16.239], [2.036, 8.416, 15.224], [3.866, 7.744, 16.045], [10.664, 0.884, 18.201], [3.828, 4.539, 13.089], [6.78, 9.429, 17.002], [9.39, 6.286, 18.062], [3.982, 7.875, 19.903], [4.24, 6.097, 14.755], [8.0, 2.704, 19.438], [6.766, 0.7, 19.156], [3.428, 9.534, 13.979], [7.283, 3.947, 15.366], [5.328, 7.837, 17.622], [2.068, 1.887, 18.094], [3.99, 0.949, 20.153], [1.549, 3.672, 14.626], [5.822, 3.708, 13.737]]}, "notes_on_the_results": {"known_limit": "Where our DFT code holds a lanthanide's 4f shell in the core, it uses pslibrary's PAW files with an added f projector. That projector was set by agreement with VASP, so a repeat in VASP isn't wholly independent. "}, "run_times": ["melt and quench of 2 cells with the learned potential PET-MAD, 64 runs (164 atoms): 2,358 to 5,002 s each on 4 vCPUs (AMD EPYC, Intel Xeon).", "r²SCAN relaxation in our DFT code, 128 runs (164 atoms): 153 to 1,364 s each on 16 vCPUs (AMD EPYC, Intel Xeon).", "HSE06 single point in our DFT code, 4 runs (164 atoms): 832 to 1,126 s each on 16 vCPUs (AMD EPYC, Intel Xeon)."]}